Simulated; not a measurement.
{"formula": "Ba6Ag3Au", "space_group": "P2_1/m", "property": "vacancy", "of": {"defect": "Ag vacancy", "site": ["Ag", "2e", 0.8071, 0.25, 0.4705], "charge": 0}, "method": {"name": "r²SCAN supercell, relaxed in a fixed cell", "program": "dft", "known_error": "In 25 pure metals the vacancy's energy was 0.3 eV from the measured one on average and up to 1.1 eV off; no alloy or metallic compound was checked, and of magnetic compounds only two oxides, whose O vacancies were 0.3 and 0.9 eV too high."}, "notes": ["It is in a ferromagnetic supercell of 60 atoms that repeats every 12.8 Å.", "In the compound the chemical potential of Ag is at most its element's, and wherever it is lower, the vacancy costs less by as much.", "An element's sites are numbered in the order in which the structure lists them.", "The values leave out spin–orbit coupling."], "caution": "The crystal's structure or ground state is in some doubt; see the notes after the results.", "values": {"formation_energy_with_its_atom_put_in_its_element_eV": 0.49, "the_same_with_no_atom_moved_eV": 0.53, "element_as": "fcc Ag (space group Fm-3m)", "change_of_net_moment_muB": 0.3}, "structure": {"cell": {"a": 12.793, "b": 4.644, "c": 15.561, "beta": 112.42}, "sites": [["Ba", "2e", 0.0162, 0.25, 0.3886], ["Ba", "2e", 0.0599, 0.25, 0.901], ["Ba", "2e", 0.3993, 0.25, 0.5903], ["Ba", "2e", 0.6545, 0.25, 0.9005], ["Ba", "2e", 0.6628, 0.25, 0.1974], ["Ba", "2e", 0.7371, 0.25, 0.6781], ["Ag", "2e", 0.1644, 0.25, 0.1484], ["Ag", "2e", 0.4318, 0.25, 0.9764], ["Ag", "2e", 0.8071, 0.25, 0.4705], ["Au", "2e", 0.4261, 0.25, 0.2671]], "relaxed_in": "r²SCAN", "starting_structure": "a calculated one from the Alexandria database"}, "ground_state": {"method": "r²SCAN", "program": "dft", "energy_above_hull_meV_per_atom": 46, "magnetic_order": "ferromagnetic", "kind_of_order_is_decided_in_this_method": false}, "notes_on_the_results": {"notes": ["Of the sites that DFT relaxed, the cheapest is Ag3.", "Relaxing moves the nearest atoms: 7 Ba by between 0.07 Å inwards and 0.17 Å outwards.", "A learned potential (PET-OMat) gave DFT its first guesses, and found no other low minimum by pushing the atoms around this vacancy. Also relaxed: Ag1, 0.04 eV higher (its largest move is Au's 0.13 Å); Ag2, 0.11 eV higher (its largest move is Ba's 0.16 Å).", "The remaining notes are on the crystal's structure and ground state.", "The magnetic order is undecided, since a rougher run with opposed spins, which are slight within the atomic spheres, ended near or below parallel spins and wasn't followed up. DFT often gives a metal weak moments that the real one lacks, so this one's may not be real."]}, "run_times": {"this_property": ["The learned potential PET-OMat, relaxations of a supercell with a vacancy (59 atoms, 3 defect positions): 51 s on 16 vCPUs (AMD EPYC).", "r²SCAN relaxation in a fixed cell, 4 runs (6 k-points, spin-polarised, 4 steps): from 3.4 min (59 atoms) to 16 min (60 atoms) on 16 vCPUs, summing to 34 min.", "r²SCAN single point, 8 runs (spin-polarised): from 70 s (20 atoms, 18 k-points) to 48 min (59 atoms, 60 k-points) on 16 vCPUs, summing to 1.9 h.", "Together these used 40 vCPU-hours.", "Its runs, timed or not, include those on the perfect crystal, but not any shared ones behind its element's energy."]}}